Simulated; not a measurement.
{"formula": "TlAg6F12", "space_group": "R-3", "property": "relaxed structure and formation energy", "method": {"name": "r²SCAN", "program": "dft", "known_error": "On oxides and halides in our tests, it missed measured formation enthalpies by 0.07 eV per atom and volumes by 1% on average. Its competing phases and elements may have used any of our builds. Put on one zero, their energies agreed within 0.13 meV per atom in nine of ten, but about one magnetic run in fifty ended in another state."}, "notes": ["A learned potential took the relaxation's first steps, and DFT finished it. No distortion of lower symmetry was looked for, except any that an order of spins or orbitals brings, so the crystal may be unstable against one.", "The values with spin–orbit coupling rest on a further run, with no atom moved and the spins started along c. All the others leave it out.", "The hull is built from a list of measured and predicted phases of these elements, in the same method. Most of those were relaxed by a learned potential and then loosely by DFT, which in a few left the potential's cell as it was.", "In our tests the cohesive energies of 22 transition metals missed by 0.4 eV per atom on average, and a compound carries its elements' errors in proportion.", "Without spin–orbit coupling, which lowers free atoms of Tl, Pb, Bi and Po, the cohesive energy is too high.", "A label such as F1 counts that element's sites, in the structure's order.", "The formation energy is relative to hcp Tl, fcc Ag and F₂ molecules.", "Our list of phases has no other structure of this formula, so none was compared.", "r²SCAN can choose the wrong magnetic order, or give one to a crystal that really has none."], "caution": "Some of these results are doubtful; see the notes after them.", "structure": {"cell": {"a": 10.231, "c": 9.505}, "sites": [["Tl", "3a", 0, 0, 0], ["Ag", "18f", 0.0386, 0.2523, 0.6481], ["F", "18f", 0.012, 0.2254, 0.3954], ["F", "18f", 0.0353, 0.1941, 0.8783]], "relaxed_in": "r²SCAN", "before_relaxation": {"source": "a calculated one from the Alexandria database", "space_group": "R-3", "cell": {"a": 10.3, "c": 10}, "sites": [["Tl", "3a", 0, 0, 0], ["Ag", "18f", 0.0334, 0.251, 0.6517], ["F", "18f", 0.0128, 0.2163, 0.3853], ["F", "18f", 0.0152, 0.1875, 0.8811]]}}, "values": {"formation_energy_eV_per_atom": -1.416, "energy_above_hull_meV_per_atom": 18, "cohesive_energy_eV_per_atom": 2.99, "band_gap_eV": 0.11, "gap_is_direct": true, "least_direct_gap_eV": 0.11, "density_g_per_cm3": 6.24, "volume_Å3_per_atom": 15.12, "magnetic_order": "ferromagnetic", "kind_of_order_is_decided_in_this_method": true, "net_moment_μB_per_formula_unit": 3.0, "formation_energy_with_spin_orbit_eV_per_atom": -1.41, "band_gap_with_spin_orbit_eV": 0.11, "dimensions_of_bonding": 3, "is_polar": false, "nearest_neighbours_Å": {"Tl–F": 2.17, "Ag–F": 2.18}, "neighbours": {"Tl": "6 F at 2.17 Å [TlF₆ octahedron, angles 86 to 94°]", "Ag": "7 F at 2.18 to 2.81 Å", "F1": "4 Ag at 2.18 to 2.55 Å", "F2": "1 Tl at 2.17 Å and 3 Ag (1 at 2.26, 1 at 2.48 and 1 at 2.81 Å)"}, "shortest_distances_of_other_pairs_Å": {"Ag–Ag": 3.67, "Tl–Ag": 3.78}, "lowest_mixture_of_other_formulas": [{"formula": "TlAg2F5", "space_group": "Pnma", "share_of_atoms": 0.421, "formation_energy_eV_per_atom": -1.617, "structure_is_from": "Alexandria"}, {"formula": "AgF2", "space_group": "Pbca", "share_of_atoms": 0.395, "formation_energy_eV_per_atom": -1.328, "structure_is_from": "the Materials Project"}, {"formula": "Ag3F4", "space_group": "I-42d", "share_of_atoms": 0.184, "formation_energy_eV_per_atom": -1.241, "structure_is_by_analogy": true}], "energy_above_that_mixture_meV_per_atom": 18}, "notes_on_the_results": {"notes": ["Through its 6 F, Tl shares edges with 6 Ag, and corners with 6 Ag. Through its 7 F, Ag shares edges with 1 Tl and 8 Ag, and corners with 1 Tl and 2 Ag.", "The band gap is direct, at the zone-boundary point k = (0.5, 0, 0.5). Both edges of the gap belong to the minority spin. The valence bands are as high at a point near k = (0.42, −0.38, 0.81), to within 0.01 eV. Here k is in the reciprocal axes of the conventional cell.", "Spin–orbit coupling changes the gap by at most a third, and on average narrows the direct gaps by under a third of the least one, so the bands are taken not to be inverted by it.", "Without a U, the gap in r²SCAN of a compound with moments on an open d shell can be several times too narrow."]}, "run_times": {"relaxation_and_ground_state": ["The learned potential PET-MAD, first guess at the structure, which DFT may not use (19 atoms): 12 s on 4 vCPUs (Intel Xeon).", "r²SCAN single point, 17 runs: from 8 s (19 atoms, 54 k-points, light settings) to 3.6 min (38 atoms, 32 k-points, spin-polarised, light settings) on 4 vCPUs, summing to 12 min.", "r²SCAN single point, 2 runs (spin-polarised): 38 s (76 atoms, 48 k-points) and 53 s (38 atoms, 96 k-points) on 16 vCPUs (AMD EPYC).", "r²SCAN relaxation (19 atoms, 81 k-points, spin-polarised, 7 steps): 44 s on 4 vCPUs (Intel Xeon 6975P-C).", "r²SCAN single point, 3 runs (19 atoms, 54 k-points, spin-polarised, light settings): 68 s to 2.6 min each on 4 vCPUs, summing to 6.4 min.", "r²SCAN single point with band energies, 3 runs (19 atoms, spin-polarised): from 13 s (54 k-points, bands at 17 k-points) to 83 s (192 k-points, bands at 94 k-points) on 4 vCPUs, summing to 2.3 min.", "r²SCAN+SOC single point with band energies (19 atoms, 54 k-points, bands at 17 k-points): 10 s on one H100 GPU.", "r²SCAN+SOC single point with band energies (19 atoms, 54 k-points, with a search for the band edges over many further k-points): 6.3 min on 16 vCPUs (AMD EPYC).", "Together these used 3.5 vCPU-hours and 10 s of an H100."]}}